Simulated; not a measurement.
{"formula": "TiSe3", "space_group": "P2_1/m", "property": "surface energy and band edges", "of": {"face": "(0 0 1)", "termination": "2 Se, with Ti at 1.55 Å beneath it as cut"}, "method": {"name": "r²SCAN+rVV10 on a slab, with HSE06 for the band edges that are marked so", "program": "dft", "known_error": "In our tests on ten faces, ionisation energies were on average 0.4 eV off in HSE06 and 0.8 in r²SCAN, and up to 1.1 and 1.7 too low (MgO), and seven faces' affinities 0.3 and 0.4 eV off on average, and up to 0.9 and 1.2; the surface energy is untested."}, "notes": ["Layers, chains or molecules can stay where the learned potential left them, with forces under the limit, so the outer atoms' moves are unsure.", "The cut breaks no bond between nearest neighbours.", "The slab is bare and stoichiometric. A learned potential (PET-OMat) chose its cut and starting positions, from which r²SCAN+rVV10 relaxed it, with its middle held. A reconstruction may have been missed."], "caution": "The crystal's structure or ground state is in some doubt; see the notes after the results.", "values": {"surface_energy_J_per_m2": 0.18, "cleavage_energy_meV_per_A2": 23.1, "ionisation_energy_eV": 5.09, "electron_affinity_eV": 4.91, "ionisation_energy_hse06_eV": 5.2, "electron_affinity_hse06_eV": 4.68, "gap_at_face_eV": 0.18, "tensile_surface_stress_averaged_over_directions_N_per_m": 0.0, "outer_atoms_move_out_from_slab_middle_A": {"Se": 0.01}}, "structure": {"cell": {"a": 5.328, "b": 3.551, "c": 9.28, "beta": 97.81}, "sites": [["Ti", "2e", 0.2144, 0.25, 0.3443], ["Se", "2e", 0.0465, 0.25, 0.8203], ["Se", "2e", 0.6132, 0.25, 0.8277], ["Se", "2e", 0.7371, 0.25, 0.4504]], "relaxed_in": "r²SCAN+rVV10", "starting_structure": "a calculated one from the Alexandria database", "slab": {"atoms": 24, "thickness_A": 27.6, "surface_cell": {"a": 3.55, "b": 5.33, "gamma": 90.0}}}, "ground_state": {"method": "r²SCAN+rVV10", "program": "dft", "energy_above_hull_meV_per_atom": 11, "magnetic_order": "none"}, "notes_on_the_results": {"notes": ["The remaining notes are on the crystal's structure and ground state.", "In r²SCAN+rVV10, a gap as narrow as this crystal's is often half the real one, or less."]}, "run_times": {"this_property": ["The learned potential PET-OMat, first guess at the structure, which DFT may not use (8 atoms): 9 s on 4 vCPUs (AMD EPYC).", "The learned potential PET-OMat, screening and relaxations of candidate slabs, 3 runs (at most 128 atoms): from 36 s (1 face) to 2.6 min (14 faces) on 16 vCPUs (Intel Xeon), summing to 3.9 min.", "r²SCAN+rVV10 relaxation in a fixed cell, 8 runs (cell with vacuum): from 13 s (24 atoms, 35 k-points, 2 steps) to 33 s (32 atoms, 21 k-points, 5 steps) on 16 vCPUs (AMD EPYC), summing to 3.4 min.", "r²SCAN+rVV10 single point, 8 runs (cell with vacuum): from 13 s (16 atoms, 48 k-points) to 27 s (32 atoms, 32 k-points) on 16 vCPUs (AMD EPYC), summing to 2.7 min.", "r²SCAN+rVV10 single point, 7 runs: from 14 s (8 atoms, 168 k-points) to 24 s (24 atoms, 10 k-points, cell with vacuum) on 4 vCPUs (AMD EPYC), summing to 2.2 min.", "r²SCAN+rVV10 single point with band energies, 4 runs (cell with vacuum): from 37 s (24 atoms, 48 k-points, bands at 37 k-points) to 44 s (32 atoms, 32 k-points, bands at 23 k-points) on 16 vCPUs (AMD EPYC), summing to 2.7 min.", "r²SCAN+rVV10 single point with band energies, 2 runs (8 atoms, bands at 1 k-point): 9 s (80 k-points) and 11 s (120 k-points) on 4 vCPUs (AMD EPYC).", "HSE06 single point with band energies, 2 runs (8 atoms, 80 k-points): 20 s (bands at 5 k-points) and 31 s (bands at 3 k-points) on 16 vCPUs (AMD EPYC).", "HSE06 single point, 5 runs: from 40 s (8 atoms, 80 k-points) to 15 min (24 atoms, 10 k-points, cell with vacuum) on 16 vCPUs (AMD EPYC), summing to 37 min.", "Together these used 14 vCPU-hours.", "These runs were for 4 cuts of its faces together."]}}